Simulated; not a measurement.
{"formula": "K4U3MoO12", "space_group": "I4/mmm", "property": "orbital make-up of the electronic states", "method": {"name": "r²SCAN+U (U = 1 eV on uranium and 2.7 eV on Mo), with Löwdin's projections of the states", "program": "dft", "known_error": "We haven't tested it with a U on an f shell, and without a U another choice of orbitals often changes a share by 10 to 60% of itself, and typically moves a centre by 0.1 eV, or by 0.3 for an early metal's d and 0.7 for a metal's p."}, "notes": ["The DFT code projects the states on free atoms' orbitals, made orthogonal by Löwdin's method, and our own script averages over energy, so counts and shares are approximate.", "A shell's centre is the mean energy of the middle 80% of its filled states, over all its element's atoms, and its marks are the means around their 10% and 90% points. Its count includes its share of the bonds, so a formally empty shell has one too.", "What a shell has below the lowest energy that is counted, as in the 2s bands of N, O and F, is left out, so its count can be short.", "Energies are from the valence-band top, and states are counted down to −12 eV, or −17 for K 3p. A shell may have gaps between its marks, so its centre is a mean and needn't be a level. Weight in a distant band can pull a mark far out, and the centre too.", "The U lowers the filled states of the shell that it acts on and raises the empty ones, so these figures depend on its size.", "In reality the 5f states of U are much changed by spin–orbit coupling and by correlation, which are left out, so their figures are only a rough guide.", "The shares of the highest filled and the lowest empty state are means over any states that are degenerate with them. Those within 0.3 eV can differ, since a flatter band nearby can outweigh that state.", "The rest of the states lies in shells that aren't named, such as most elements' outer s, or in no orbital, as between the atoms. Most metals' empty p shells aren't projected on, so their neighbours' counts and shares take in part of that weight.", "The d shell of U is wide enough to take in part of the neighbours' states, so its weight in the filled states can be too high.", "The remaining notes are on the crystal's structure and ground state.", "The ground state's moments on uranium are the spins alone, without the orbital moments that spin–orbit coupling brings. The real moments on uranium, and their order, may be quite different, or they may vanish.", "The gap in r²SCAN+U may be too narrow, but a U on Mo or W can also open a gap in a crystal that is really a metal.", "r²SCAN+U can choose the wrong magnetic order, or give one to a crystal that really has none.", "With a U, an order of the d orbitals can distort a crystal far more than it really does."], "caution": "The crystal's structure or ground state is in some doubt; see the notes after the results.", "values": {"filled_shells": {"K 3p": {"electrons_per_atom": 6.0, "centre_eV": -12.87, "lower_mark_eV": -13.0, "upper_mark_eV": -12.8}, "U 6d": {"electrons_per_atom": 1.7, "centre_eV": -4.22, "lower_mark_eV": -5.2, "upper_mark_eV": -2.7}, "U 5f": {"electrons_per_atom": 2.5, "centre_eV": -2.65, "lower_mark_eV": -4.1, "upper_mark_eV": -0.2}, "Mo 4d": {"electrons_per_atom": 4.0, "centre_eV": -2.42, "lower_mark_eV": -4.7, "upper_mark_eV": -0.1}, "O 2p": {"electrons_per_atom": 4.7, "centre_eV": -3.12, "lower_mark_eV": -4.8, "upper_mark_eV": -1.7}}, "shares_within_0.3_eV_of_the_valence_band_top_percent": {"U 5f": 35, "Mo 4d": 35, "O 2p": 25, "U 6d": 3, "the rest": 2}, "shares_within_0.3_eV_of_the_conduction_band_bottom_percent": {"U 5f": 98, "O 2p": 1, "the rest": 1}, "shares_of_the_highest_filled_state_percent": {"U 5f": 100}, "shares_of_the_lowest_empty_state_percent": {"U 5f": 100}, "other_spins_edge_below_the_valence_band_top_eV": 1.27, "other_spins_edge_above_the_conduction_band_bottom_eV": 0.02, "top_and_bottom_have_opposite_spins": true}, "structure": {"cell": {"a": 8.465, "c": 8.477}, "sites": [["K", "8f", 0.25, 0.25, 0.25], ["U", "2a", 0, 0, 0], ["U", "4c", 0, 0.5, 0], ["Mo", "2b", 0, 0, 0.5], ["O", "4d", 0, 0.5, 0.25], ["O", "4e", 0, 0, 0.2445], ["O", "8i", 0.2568, 0, 0], ["O", "8j", 0.2421, 0.5, 0]], "relaxed_in": "r²SCAN+U (U = 1 eV on uranium and 2.7 eV on Mo)", "starting_structure": "a calculated one from the Alexandria database"}, "ground_state": {"method": "r²SCAN+U", "program": "dft", "energy_above_hull_meV_per_atom": 76, "magnetic_order": "ferromagnetic", "kind_of_order_is_decided_in_this_method": false}, "notes_on_the_results": {"notes": ["The highest energy at which K 3p holds most of the states is −12.74 eV, and the next band begins 6.80 eV above that.", "The remaining notes are on the crystal's structure and ground state.", "The crystal's relaxation began in space group Im-3m with 20 atoms in the primitive cell, and didn't keep that symmetry.", "The magnetic order is undecided, since the lowest states are too close to rank with confidence.", "The electrons with a U may settle in several states, and this is the lowest that a search found in this cell."]}, "run_times": {"this_property": ["r²SCAN+U single point with density of states (20 atoms, 5×5×5 k-mesh, 10×10×10 k-mesh for the density of states, spin-polarised): 58 s on 16 vCPUs (AMD EPYC)."]}}